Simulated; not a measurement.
{"subject": "Diffusion of one Mo adatom on Pt(111) with a quarter monolayer of O", "series": ["Adatoms on Pt(111) with a quarter monolayer of O, in which the adatom changes", "Mo adatoms on Pt(111), with a quarter monolayer of an adsorbate, in which the adsorbate changes"], "substrate": "The cell has Pt₆₄O₄ and one adatom, in 11.10 × 11.10 Å at 60°, and is 23.5 Å high. It was cut from the fcc crystal (a = 3.926 Å in r²SCAN+rVV10), with close-packed rows along x, and its lowest 32 atoms are held. The added element's arrangement is a chosen model, p(2×2) and begun in the fcc hollows, and wasn't compared with others, such as mixed, clustered or misfitted ones. The clean slab was relaxed in each semilocal method, also from one random shake, which found nothing lower by over 0.02 eV. No other reconstruction was tried, whatever the real face does.", "method": {"r²SCAN+rVV10": "Plane-wave PAW in the DFT code, with a cutoff of 570 eV (the middle of a smooth one), 3 × 3 k-points centred on Γ, Gaussian smearing of 0.15 eV extrapolated to zero, and a dipole correction. Spin is collinear, with a free moment. Each site and saddle is converged to 0.03 eV/Å on DFT's own forces, and each saddle's DFT curvature along its path is negative or nearly zero, unless a doubt says otherwise. Forces had an SCF tolerance of 1e-6 eV an atom, which is looser than the default. Each energy had the default, and the program's search for lower electronic states.", "PBEsol": "Converged in the same way at its own lattice constant (-0.2%), with a cutoff of 510 eV. Its points began at r²SCAN+rVV10's, and it had no search of its own for other sites or paths.", "RPBE": "Converged in the same way at its own lattice constant (+1.7%), with a cutoff of 510 eV. Its points began at r²SCAN+rVV10's, and it had no search of its own for other sites or paths.", "search": "The learned potential PET-MAD-S v1.6.0 and then PET-OMAD-S v1.0.0, corrected to this case's 22 r²SCAN+rVV10 points, proposed the structures. From 11 unlike places it found 1 site and traced 1 path between sites. Exchange with the surface's atoms isn't covered. Every energy here is DFT's, but which sites a saddle joins, and the stability of each point in other directions, rest on that corrected potential.", "left_out": "The energies have no zero-point or thermal part, and no spin–orbit coupling. The cell is neutral, and the surface has no defects but those named."}, "known_errors": ["No measurement on a strained, capped, alloyed or partly covered metal was compared. Against 87 measured barriers on flat faces, mostly of metals, r²SCAN+rVV10's median error is 26% (0.08 eV), more often too high than too low, which misses our mark of 20%. Between cases that share an adatom or a substrate and differ by over 0.1 eV, it has the right order in 169 of 186 pairs, with a mean error of 47% of the mean difference. The measurements have errors too, and those of different laboratories sometimes differ severalfold. On the 67 that all three have, the median errors are 25% in r²SCAN+rVV10, 26% in PBEsol and 19% in RPBE.", "Against 26 measured adsorption energies of metal atoms, nearly all on metals, r²SCAN+rVV10's median error is 26% (0.53 eV; always guessing the measured median gives 15%), and it binds too strongly in 21. That misses our mark of 10%.", "A harder search from other starts, begun on another potential, was made for 24 random cases of this sort. It changed none of 31 barriers by over 0.03 eV, and 2 more had a value in only one of the searches. Rearranged structures are only met by chance, and it met one over 0.1 eV below the usual search's lowest in 1 of those cases. In one its lowest site was 1.6 eV (20%) higher.", "In 15 random cases on flat metals, two more layers with a finer k-mesh and more vacuum changed barriers by a mean of 0.01 eV (2% of their mean size) and at most 0.03 eV, and adsorption energies by a mean of 0.04 eV (1% or less of their mean size) and at most 0.14 eV. In 1 case the larger cell gave no barrier. In one more the two cells' lowest sites were unlike structures, 2.8 eV apart.", "In 11 random cases on flat metals, a wider cell changed barriers by a mean of 0.01 eV (3% of their mean size) and at most 0.07 eV, and adsorption energies by a mean of 0.04 eV (1% of their mean size) and at most 0.11 eV. In one more the two cells' lowest sites were unlike structures, 1.1 eV apart."], "meanings": "An adsorption energy is from the clean slab and the free atom, and is negative where the atom binds. A barrier for hopping is the highest saddle on the lowest route that was found from the adatom's lowest site to a copy of it, less that site's energy. A structure counts as rearranged, and not as a site, if an atom of the slab has left its place, or if the adatom lies over 2 Å below where it would touch the slab from above (by covalent radii). The capping O isn't counted in that height, so a site may lie between the caps or under them. At a site the O may have moved to the next hollow, but not off the slab.", "doubts": ["Some of these results are doubtful; see the notes after them."], "energies_eV": {"adsorption energy": {"r²SCAN+rVV10": -3.065, "PBEsol": -3.447, "RPBE": -2.578}, "adsorption energy in the rearranged structure": {"r²SCAN+rVV10": -8.595}}, "not_found": ["r²SCAN+rVV10 has no barrier for hopping in the easiest direction, as the paths that were tried lead down into a rearranged structure."], "agreement_between_methods": ["The adsorption energy spans 0.869 eV among these 3 methods, or 29% of their mean size.", "They agree on the sign of each energy that more than one of them gives."], "sites_and_saddles_in_r²SCAN+rVV10": {"lowest site": {"place": "an hcp hollow (above an atom of the second layer)", "nearest_neighbours_A": "3 Pt at 2.58", "height_over_the_clean_slab's_outermost_atom_A": 0.95, "most_displaced_atom_of_the_slab": "O, by 0.09 Å", "adatom's_Bader_charge_e": 0.9, "adatom's_Hirshfeld_moment_muB": 3.44, "cell's_moment_muB": 4.96, "change_in_the_work_function_eV": -1.32, "atoms_around_the_adatom_A": "Mo 0.00 0.00 0.00; Pt -1.38 0.80 -2.03; Pt 1.38 0.80 -2.03; Pt 0.00 -1.59 -2.03; O -2.85 1.65 -0.92; O 2.85 1.65 -0.92; O 0.00 -3.29 -0.92; Pt -2.77 -1.60 -2.21; Pt 0.00 3.20 -2.21; Pt 2.78 -1.60 -2.21"}, "rearranged structure": {"energy_over_the_lowest_site_eV": -5.53, "nearest_neighbours_A": "1 O at 1.69, 1 O at 1.76, 1 Pt at 2.45, 1 Pt at 2.46", "height_over_the_clean_slab's_outermost_atom_A": 0.8, "most_displaced_atom_of_the_slab": "O, by 2.83 Å, with its neighbours 1 Mo at 1.69 Å", "adatom's_Bader_charge_e": 2.08, "adatom's_Hirshfeld_moment_muB": 0.0, "change_in_the_work_function_eV": 0.34, "atoms_around_the_adatom_A": "Mo 0.00 0.00 0.00; O 0.06 -0.96 1.39; O 0.02 1.75 0.24; Pt 1.45 -0.35 -1.94; Pt -1.51 -0.41 -1.90; Pt 0.02 2.19 -1.91; Pt -0.06 -2.72 -1.98; Pt -2.73 2.03 -1.99; Pt 2.75 2.12 -2.01"}}, "clean_surface": {"work_function_eV": {"r²SCAN+rVV10": 5.88, "PBEsol": 5.82, "RPBE": 5.64}, "top_layer's_d_band_centre_from_the_Fermi_level_eV": {"r²SCAN+rVV10": {"Pt": -2.73}}}, "free_atom": {"moment_muB": {"r²SCAN+rVV10": 6.0, "PBEsol": 6.0, "RPBE": 6.0}}, "notes_on_the_results": {"doubts": ["The search met a structure in which the atom has gone beneath the surface, or displaced or reacted with its atoms, and which is 5.53 eV lower in r²SCAN+rVV10. So any barriers are those of a metastable adatom, and the barrier to that structure, which wasn't calculated, may be lower.", "For the clean slab, the program warned in r²SCAN+rVV10 that it couldn't rule out a lower magnetic state.", "For the rearranged structure, the program warned in r²SCAN+rVV10 that it couldn't confirm the electronic state as the lowest."]}, "run_times": ["r²SCAN+rVV10 relaxation of a bulk metal in the DFT code (1 atoms): 10 s on 8 vCPUs (AMD EPYC).", "r²SCAN+rVV10 relaxation of a clean slab (68 atoms): 1,327 s on 16 vCPUs (AMD EPYC).", "search for sites and paths on the learned potential PET-MAD-S v1.6.0 (69 atoms): 299 s on 8 vCPUs (AMD EPYC).", "r²SCAN+rVV10 single points that steer the search in the DFT code, 2 runs (69 atoms): 374 to 581 s each on 16 vCPUs (AMD EPYC, Intel Xeon).", "search for sites and paths on the learned potential PET-OMAD-S v1.0.0, corrected to the DFT points so far, 3 runs (69 atoms): 134 to 330 s each on 8 vCPUs (AMD EPYC, Intel Xeon).", "r²SCAN+rVV10 points that settle a minimum, and its search for lower states, in the DFT code, 3 runs (69 atoms): 1,469 to 4,082 s each on 16 vCPUs (AMD EPYC, Intel Xeon).", "r²SCAN+rVV10 points that settle a saddle, and its search for lower states, in the DFT code (69 atoms): 3,201 s on 16 vCPUs (Intel Xeon).", "r²SCAN+rVV10 single point of a clean slab, with the search for lower states, in the DFT code (68 atoms): 1,991 s on 16 vCPUs (Intel Xeon).", "r²SCAN+rVV10 states of a free atom in the DFT code (1 atoms): 34 s on 8 vCPUs (AMD EPYC).", "PBEsol relaxation of a bulk metal in the DFT code (1 atoms): 7 s on 8 vCPUs (AMD EPYC).", "PBEsol relaxation of a clean slab, 2 runs (68 atoms): 26 to 659 s each on 16 vCPUs (AMD EPYC, Intel Xeon).", "PBEsol single point of a clean slab, with the search for lower states, in the DFT code (68 atoms): 463 s on 16 vCPUs (AMD EPYC).", "PBEsol states of a free atom in the DFT code (1 atoms): 13 s on 8 vCPUs (AMD EPYC).", "PBEsol points that settle a minimum, and its search for lower states, in the DFT code (69 atoms): 1,060 s on 16 vCPUs (AMD EPYC).", "RPBE relaxation of a bulk metal in the DFT code (1 atoms): 8 s on 8 vCPUs (AMD EPYC).", "RPBE relaxation of a clean slab, 2 runs (68 atoms): 81 to 1,298 s each on 16 vCPUs (AMD EPYC, Intel Xeon).", "RPBE single point of a clean slab, with the search for lower states, in the DFT code (68 atoms): 526 s on 16 vCPUs (AMD EPYC).", "RPBE states of a free atom in the DFT code (1 atoms): 12 s on 8 vCPUs (AMD EPYC).", "RPBE points that settle a minimum, and its search for lower states, in the DFT code (69 atoms): 625 s on 16 vCPUs (AMD EPYC)."]}